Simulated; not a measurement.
{"formula": "ZnSbF7", "space_group": "Imma", "property": "relaxed structure and formation energy", "method": {"name": "r²SCAN", "program": "dft", "known_error": "On oxides and halides in our tests, it missed measured formation enthalpies by 0.07 eV per atom and volumes by 1% on average. Its competing phases and elements may have used any of our builds. Put on one zero, their energies agreed within 0.13 meV per atom in nine of ten, but about one magnetic run in fifty ended in another state."}, "notes": ["A learned potential took the relaxation's first steps, and DFT finished it. No distortion of lower symmetry was looked for, except any that an order of spins or orbitals brings, so the crystal may be unstable against one.", "The values with spin–orbit coupling rest on a further run, with no atom moved. All the others leave it out.", "The hull is built from a list of measured and predicted phases of these elements, in the same method. Most of those were relaxed by a learned potential and then loosely by DFT, which in a few left the potential's cell as it was.", "A label such as F1 counts that element's sites, in the structure's order.", "The formation energy is relative to hcp Zn, rhombohedral Sb and F₂ molecules.", "Our list of phases has no other structure of this formula, so none was compared.", "The gap of a halide in r²SCAN is typically 25 to 35% too narrow, by our tests."], "structure": {"cell": {"a": 7.205, "b": 11.251, "c": 7.011}, "sites": [["Zn", "4c", 0.25, 0.25, 0.25], ["Sb", "4a", 0, 0, 0], ["F", "4e", 0, 0.25, 0.3286], ["F", "8h", 0, 0.0364, 0.7412], ["F", "16j", 0.1875, 0.118, 0.0432]], "relaxed_in": "r²SCAN", "before_relaxation": {"source": "a guess, made by putting other elements into another crystal's structure, and relaxing or resizing it with learned potentials", "space_group": "Imma", "cell": {"a": 7.17, "b": 11.285, "c": 6.901}, "sites": [["Zn", "4c", 0.25, 0.25, 0.25], ["Sb", "4a", 0, 0, 0], ["F", "4e", 0, 0.25, 0.3302], ["F", "8h", 0, 0.0298, 0.7337], ["F", "16j", 0.1889, 0.1191, 0.0366]]}}, "values": {"formation_energy_eV_per_atom": -2.509, "energy_above_hull_meV_per_atom": 3, "cohesive_energy_eV_per_atom": 3.64, "band_gap_eV": 4.05, "gap_is_direct": true, "least_direct_gap_eV": 4.05, "density_g_per_cm3": 3.74, "volume_Å3_per_atom": 15.79, "magnetic_order": "none", "formation_energy_with_spin_orbit_eV_per_atom": -2.504, "band_gap_with_spin_orbit_eV": 4.05, "least_direct_gap_with_spin_orbit_eV": 4.05, "dimensions_of_bonding": 3, "is_polar": false, "nearest_neighbours_Å": {"Sb–F": 1.86, "Zn–F": 1.88}, "neighbours": {"Zn": "6 F (2 at 1.88 and 4 at 2.12 Å, the nearest two 180° apart) [ZnF₆ octahedron, uneven bonds]", "Sb": "6 F (2 at 1.86 and 4 at 1.92 Å) [SbF₆ octahedron]", "F1": "2 Zn at 1.88 Å (146° apart)", "F2": "1 Sb at 1.86 Å", "F3": "1 Sb at 1.92 Å and 1 Zn at 2.12 Å (Sb–F–Zn 138°)"}, "shortest_distances_of_other_pairs_Å": {"Zn–Zn": 3.6, "Zn–Sb": 3.77}, "lowest_mixture_of_other_formulas": [{"formula": "ZnSb2F12", "space_group": "P-1", "share_of_atoms": 0.833, "formation_energy_eV_per_atom": -2.496, "structure_is_by_analogy": true}, {"formula": "ZnF2", "space_group": "P4_2/mnm", "share_of_atoms": 0.167, "formation_energy_eV_per_atom": -2.591, "structure_is_from": "the Materials Project"}], "energy_above_that_mixture_meV_per_atom": 3}, "notes_on_the_results": {"notes": ["Through its 6 F, Zn shares corners with 2 Zn (Zn–F–Zn 146°) and 4 Sb. Through its 6 F, Sb shares corners with 4 Zn.", "The relaxed crystal is itself among the listed phases, one built by analogy with a form of CuAsF₇.", "No moments survive from a start with parallel spins.", "The band gap is direct, at Γ."]}, "run_times": {"relaxation_and_ground_state": ["The learned potential PET-MAD, first guess at the structure, which DFT may not use (18 atoms): 12 s on 4 vCPUs (Intel Xeon).", "r²SCAN single point, 3 runs (18 atoms): from 7 s (3×3×3 k-mesh) to 21 s (32 k-points, spin-polarised) on 4 vCPUs (AMD EPYC), summing to 47 s.", "r²SCAN relaxation (18 atoms, 32 k-points, 8 steps): 23 s on 4 vCPUs (AMD EPYC).", "r²SCAN single point with band energies (18 atoms, 32 k-points, bands at 57 k-points): 10 s on 16 vCPUs (AMD EPYC).", "r²SCAN single point with band energies (18 atoms, 32 k-points, bands at 4 k-points): 9 s on 4 vCPUs (AMD EPYC).", "r²SCAN+SOC single point with band energies (18 atoms, 3×3×3 k-mesh, bands at 10 k-points): 13 s on 16 vCPUs (AMD EPYC).", "Together these used 12 vCPU-minutes."]}}